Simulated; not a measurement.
{"formula": "Tl3Tm3US8", "space_group": "R-3m", "property": "band gap", "method": {"name": "HSE06, without phonons or spin–orbit coupling", "program": "our DFT code", "known_error": "We have no test on such magnets, and in our tests on four magnetic dioxides of actinides HSE06 missed the measured gap by 0.3 eV on average."}, "notes": ["Whether the gap is direct is judged in the zone of the magnetic cell, which is twice as large as the crystal's primitive cell and folds its bands.", "Spin–orbit coupling, which is left out, may narrow this gap.", "In our tests on 202 insulators with thallium, it took 0.15 eV off the gap in the median, and up to 1.0.", "Real 4f levels can lie within the gap, and absorb light below it.", "HSE06 with spin–orbit coupling isn't set up here for magnets.", "The remaining notes are on the crystal's structure and ground state.", "Tm is calculated as trivalent, with its 4f electrons held in the core, so their moment and levels are left out. Its PAW file is pslibrary's, regenerated with an added f projector that was set by agreement with VASP.", "Tm's empty 4f level may really lie below the conduction band, and narrow the gap.", "A partly filled 5f shell has several states in r²SCAN, and a calculation can end in one that is up to 0.1 eV per atom above the lowest, with another gap and another ranking of the magnetic orders.", "The ground state's moments on uranium are the spins alone, without the orbital moments that spin–orbit coupling brings. The real moments on uranium, and their order, may be quite different, or they may vanish.", "r²SCAN puts the filled 5f levels of uranium too high and the empty ones too low, so the real gap may be much wider than r²SCAN's.", "r²SCAN+rVV10 can choose the wrong magnetic order, or give one to a crystal that really has none."], "caution": "The crystal's structure or ground state is in some doubt; see the notes after the results.", "values": {"band_gap_eV": 2.08, "gap_type": "direct", "least_direct_gap_eV": 2.08, "band_gap_with_spin_orbit_eV": null}, "structure": {"cell": {"a": 7.876, "c": 22.412}, "sites": [["Tl", "9d", 0.5, 0, 0.5], ["Tm", "9e", 0.5, 0, 0], ["U", "3a", 0, 0, 0], ["S", "6c", 0, 0, 0.2683], ["S", "18h", 0.1674, 0.8326, 0.0653]], "relaxed_in": "r²SCAN+rVV10", "starting_structure": "a calculated one from the Alexandria database"}, "ground_state": {"method": "r²SCAN+rVV10", "program": "our DFT code", "energy_above_hull_meV_per_atom": 25, "band_gap_eV": 0.77, "magnetic_order_without_4f_moments": "antiferromagnetic", "kind_of_order_is_decided_in_this_method": false}, "notes_on_the_results": {"notes": ["The remaining notes are on the crystal's structure and ground state.", "A distortion to a lower symmetry strains the crystal by up to 0.3%, which is averaged out in the structure that is given."]}, "run_times": {"this_property": ["Our DFT code, HSE06 single point with band energies, 2 runs (30 atoms, 15 k-points, bands at 7 k-points, spin-polarised): 17 to 24 min each on 32 vCPUs (AMD EPYC).", "Our DFT code, PBEsol+U single point, 2 runs (30 atoms, 4 k-points, spin-polarised): 19 to 44 s each on 4 vCPUs (AMD EPYC).", "Our DFT code, PBEsol+U single point (30 atoms, 4 k-points, spin-polarised): 2.4 min on 16 vCPUs (AMD EPYC).", "Our DFT code, PBEsol+U search for the lowest filling of the orbitals (30 atoms, 4 k-points, spin-polarised, light settings): 3.5 min on 4 vCPUs (AMD EPYC).", "Together these used 23 vCPU-hours."]}}